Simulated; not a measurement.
{"conductor": "RuAl (CsCl type)", "boundary": "Σ9 (221)[1-10] symmetric tilt boundary", "disorientation_deg": 38.9, "guest": "Ni in place of Ru", "series": ["The resistance that guests add to the Σ9 (221)[1-10] symmetric tilt boundary of RuAl (CsCl type)", "The resistance that Ni adds to conductors' grain boundaries"], "method": "Landauer transmission at zero bias between two semi-infinite perfect crystals, from plane-wave PAW DFT in our DFT code, in r²SCAN, PBEsol and LAK (the meta-GGA of Lebeda, Aschebrock and Kümmel), all on one structure. The junction's potential comes from a slab of 97 atoms, with about 15 Å or more of each crystal, k-points that span 38 Å or more, a Gaussian smearing of 0.1 eV and no search for lower electronic states. Each crystal's potential comes from a bulk run of its own. The plane waves fade out smoothly around 480 eV in r²SCAN, 360 eV in PBEsol and 570 eV in LAK. The conductance per area, G, is averaged over the electrons' energies at 300 K, with the atoms at rest, and is summed over 691 inequivalent k-points in r²SCAN, which the program refined. With G₁ and G₂ the perfect crystals' ballistic conductances, the specific resistance is 1/G − (1/G₁ + 1/G₂)/2, a formula that takes the arriving electrons' directions to be randomised. 1 fΩ m² is 10⁻¹⁵ Ω m². Those sizes and methods are of the cell with 3.75 guests per nm². The clean boundary has the same cutoffs, in its own repeat.", "structure_found_by": "The clean boundary is flat, ordered and at 0 K. 1,009 trials on interatomic potentials, ranked by the learned potential PET-MAD, proposed its forms, at the crystal's own composition. r²SCAN relaxed the best in a periodic bicrystal, whose boundaries are about 12 Å apart, and this is the lowest that ended soundly, or the simplest that ties with it. It was then set between two perfect crystals at r²SCAN's lattice, which were held at the offset of that bicrystal's grains, and r²SCAN relaxed the 19 Å between them again, in a slab with about 7 Å or more of each. At 1.25 guests per nm², a learned potential proposed the guest's sites, r²SCAN relaxed 4 of them, and the lowest sound one was taken. Each denser cell starts from that site in a smaller repeat, with no new search, so it needn't be the lowest form at its coverage, and whether it would form wasn't calculated. Every cell was relaxed as a bicrystal with guests at one of its two boundaries, whose grains could part and slide, and then between perfect crystals as the clean one was. The guests are an ordered array, and not a random one. The dilute guest had no moment over 0.1 μB, so no cell has spin.", "tests": "On 15 ordered grain boundaries in 11 conductors, 25 Å of each crystal in the slab changed the resistance by at most 0.5%. Relaxing a region about 10 Å thicker around each of those boundaries changed its resistance by at most 2%. As a second code, SIESTA with TBtrans repeated 200 of our smaller ordered boundaries in PBEsol, on the same structures and by the same formula. Of those, 95 had a guest, and 183 were drawn at random. It gave no result on 2 more. Our DFT code's whole resistance differed from SIESTA's by a median 1.3%, and by at most 20%. In seven null tests, in which the guest was the host's own atom in a shaken supercell, the resistance came within 1.5% of the clean boundary's, and our margin for a real change is twice that. Without the refined run, what the guests add in the main method moved by a median 0.2% of the clean boundary's resistance, and by at most 3%, in 51 cells of 19 cases. A null test at copper's coherent twin was then 3.6% off, so without that run the margin is 7% at a boundary that reflects under a tenth.", "lab_check": "We found no usable measurement of what a known amount of an impurity adds to a boundary's resistance. On elemental metals' clean boundaries this method missed its lab check, as in earlier studies, since real polycrystals resisted up to several times as much.", "the_dilute_site": {"about": "In r²SCAN, PBEsol and RPBE, on r²SCAN's structures, scaled to each method's lattice, at a fixed length and at 0 K. A negative energy favours the boundary over the guest's lowest such site in the bulk. In 20 tests, twice the area moved such an energy by about 0.04 eV on average (3 to 6% of the mean size), and by 0.2 eV at most. The lab check above isn't of these energies.", "sort": "in place of Ru", "distance_from_the_boundary's_plane_A": 2.25, "segregation_energy_eV": {"r²SCAN": 0.01, "PBEsol": -0.04, "RPBE": -0.01}}, "by_coverage": [{"guests_per_nm2": 1.25, "guests'_spacing_along_their_rows_and_between_those_A": [8.9, 8.9], "doubts": ["Some of these results are doubtful; see the notes after them."], "results": {"r²SCAN": {"specific_resistance_fOhm_m2": 0.962, "conductance_per_fOhm_m2": 0.5927, "perfect_crystal's_ballistic_conductance_per_fOhm_m2": 1.38, "percent_of_channels_reflected": 57.0, "program's_estimate_of_the_k_sum's_error_in_the_conductance_percent": 0.8}, "PBEsol": {"specific_resistance_fOhm_m2": 0.929, "conductance_per_fOhm_m2": 0.6044, "perfect_crystal's_ballistic_conductance_per_fOhm_m2": 1.38, "percent_of_channels_reflected": 56.2, "program's_estimate_of_the_k_sum's_error_in_the_conductance_percent": 0.9}, "LAK": {"specific_resistance_fOhm_m2": 1.02, "conductance_per_fOhm_m2": 0.5738, "perfect_crystal's_ballistic_conductance_per_fOhm_m2": 1.38, "percent_of_channels_reflected": 58.3, "program's_estimate_of_the_k_sum's_error_in_the_conductance_percent": 0.8}}, "clean_boundary's_specific_resistance_fOhm_m2": {"r²SCAN": 0.85, "PBEsol": 0.819, "LAK": 0.901}, "added_resistance_fOhm_m2": {"r²SCAN": 0.112, "PBEsol": 0.11, "LAK": 0.116}, "added_as_percent_of_the_clean": {"r²SCAN": 13, "PBEsol": 13, "LAK": 13}, "agreement": "All 3 methods with a value have it raise the resistance, by 13%.", "in_r²SCAN": {"guest's_neighbours_within_1.25_times_its_shortest_bonds_A": {"Al": [2.3, 2.5, 2.5, 2.5, 2.56, 2.58, 2.58], "Ru": [2.87, 2.89, 2.89]}, "widening_over_the_clean_boundary_A": -0.02, "grains'_slide_from_the_start_A": 0.04, "largest_change_in_a_distance_under_3.5_A_from_the_start_A": 0.03, "guest's_Bader_charge_e": -1.31}, "notes_on_the_results": {"doubts": ["In r²SCAN and PBEsol and LAK this cell or the clean one lacks the second, refined self-consistent run, so their difference is less sure."]}}, {"guests_per_nm2": 3.75, "guests'_spacing_along_their_rows_and_between_those_A": [4.2, 6.3], "doubts": ["Some of these results are doubtful; see the notes after them."], "results": {"r²SCAN": {"specific_resistance_fOhm_m2": 1.28, "conductance_per_fOhm_m2": 0.4999, "perfect_crystal's_ballistic_conductance_per_fOhm_m2": 1.38, "percent_of_channels_reflected": 63.8, "program's_estimate_of_the_k_sum's_error_in_the_conductance_percent": 0.8}, "PBEsol": {"specific_resistance_fOhm_m2": 1.24, "conductance_per_fOhm_m2": 0.5083, "perfect_crystal's_ballistic_conductance_per_fOhm_m2": 1.38, "percent_of_channels_reflected": 63.2, "program's_estimate_of_the_k_sum's_error_in_the_conductance_percent": 0.8}, "LAK": {"specific_resistance_fOhm_m2": 1.32, "conductance_per_fOhm_m2": 0.4878, "perfect_crystal's_ballistic_conductance_per_fOhm_m2": 1.38, "percent_of_channels_reflected": 64.6, "program's_estimate_of_the_k_sum's_error_in_the_conductance_percent": 0.7}}, "clean_boundary's_specific_resistance_fOhm_m2": {"r²SCAN": 0.85, "PBEsol": 0.819, "LAK": 0.901}, "added_resistance_fOhm_m2": {"r²SCAN": 0.425, "PBEsol": 0.424, "LAK": 0.423}, "added_as_percent_of_the_clean": {"r²SCAN": 50, "PBEsol": 52, "LAK": 47}, "agreement": "All 3 methods with a value have it raise the resistance, by 47% to 52%.", "in_r²SCAN": {"guest's_neighbours_within_1.25_times_its_shortest_bonds_A": {"Al": [2.28, 2.48, 2.51, 2.51, 2.56, 2.6, 2.6], "Ru": [2.85, 2.88, 2.88]}, "widening_over_the_clean_boundary_A": -0.06, "grains'_slide_from_the_start_A": 0.14, "largest_change_in_a_distance_under_3.5_A_from_the_start_A": 0.07, "guest's_Bader_charge_e": -1.32}, "notes_on_the_results": {"doubts": ["In r²SCAN and PBEsol and LAK this cell or the clean one lacks the second, refined self-consistent run, so their difference is less sure."]}}], "the_boundary": {"about": "In r²SCAN, for the clean boundary in the periodic bicrystal. A bond joins unlike atoms within 3.23 Å. An atom is disturbed if its neighbours lie, as a root mean square, over a tenth of the shortest bond from their places in either grain.", "lattice_constants_A": [2.983, 2.983, 2.983], "energy_J_m2": 1.582, "excess_volume_A3_per_A2": 0.28, "repeat's_area_A2": 26.7, "the_boundary's_plane_is": "a mirror", "disturbed_atoms_per_nm2": 41.2, "net_bonds_missing_per_nm2": 7.5, "shortest_distances_A": {"bicrystal": {"Al–Al": 2.75, "Al–Ru": 2.34, "Ru–Ru": 2.53}, "bulk": {"Al–Al": 2.98, "Al–Ru": 2.58, "Ru–Ru": 2.98}}}, "structure_at_3.75_guests_per_nm2": {"guest's_place_among_the_atoms_between_counted_from_0": 14, "repeat_in_the_plane_A": [[4.2186, 0.0, 0.0], [2.1093, 6.328, 0.0]], "lower_crystal": {"fills_the_heights_below_A": 2.88, "vectors_A": [[4.2186, 0.0, 0.0], [-2.1093, 6.328, 0.0], [0.0, -2.8124, 0.9943]], "atoms_A": [["Ru", 2.109, 0.002, 6.112], ["Al", 2.109, -0.701, 8.597]]}, "atoms_between_A": [["Ru", 4.219, 2.116, 3.123], ["Al", 2.109, 0.706, 3.626], ["Ru", 2.109, 5.629, 4.13], ["Al", 4.219, 4.224, 4.633], ["Ru", 2.109, 2.828, 5.105], ["Al", 4.219, 1.417, 5.611], ["Ru", 2.109, 0.01, 6.102], ["Al", 2.109, 4.905, 6.656], ["Ru", 4.219, 3.509, 7.117], ["Al", 2.109, 2.143, 7.56], ["Ru", 4.219, 0.702, 8.11], ["Al", 4.219, 5.633, 8.51], ["Ru", 2.109, 4.201, 9.264], ["Al", 4.219, 2.735, 9.533], ["Ni", 2.109, 1.434, 9.934], ["Al", 4.218, 0.049, 10.547], ["Ru", 4.218, 4.835, 10.934], ["Ru", 4.218, 2.2, 12.082], ["Al", 2.109, 0.723, 12.096], ["Al", 2.109, 3.639, 12.435], ["Ru", 4.219, 4.942, 13.438], ["Al", 4.218, 0.183, 13.823], ["Ru", 2.109, 1.557, 14.292], ["Al", 4.218, 2.855, 14.789], ["Ru", 2.109, 4.355, 15.138], ["Al", 4.218, 5.807, 15.86], ["Ru", 4.218, 0.847, 16.296], ["Al", 2.109, 2.273, 16.776], ["Ru", 4.218, 3.664, 17.247], ["Al", 2.109, 5.052, 17.726], ["Ru", 2.109, 0.15, 18.29], ["Al", 4.218, 1.566, 18.761], ["Ru", 2.109, 2.965, 19.256], ["Al", 4.218, 4.358, 19.742], ["Ru", 2.109, 5.77, 20.244], ["Al", 2.109, 0.853, 20.757], ["Ru", 4.218, 2.257, 21.248]], "upper_crystal": {"fills_the_heights_above_A": 21.492, "vectors_A": [[-4.2186, 0.0, 0.0], [2.1093, -6.328, 0.0], [0.0, 2.8124, 0.9943]], "atoms_A": [["Ru", 2.109, 0.145, 18.261], ["Al", 2.109, 0.848, 20.747]]}}, "notes_on_the_results": {"doubts": ["In r²SCAN the guest hardly binds to this boundary, if at all, so it wouldn't gather there. Its site lies 2.2 Å from the plane."]}, "run_times": ["r²SCAN relaxation between two leads, in our DFT code (65 atoms): 10 s on one H200.", "r²SCAN relaxation of a bicrystal and its third vector, in our DFT code, 2 runs (144 atoms): 29 to 78 s each on 32 vCPUs (AMD EPYC).", "r²SCAN relaxation between two leads, in our DFT code (195 atoms): 31 s on one H100.", "r²SCAN transmission in our DFT code (291 atoms): 390 s on one H100.", "PBEsol transmission in our DFT code (291 atoms): 328 s on one H100.", "LAK transmission in our DFT code (291 atoms): 407 s on one H100.", "r²SCAN transmission in our DFT code, 2 runs (97 atoms): 612 to 717 s each on 32 vCPUs (AMD EPYC, Intel Xeon).", "PBEsol transmission in our DFT code, 2 runs (97 atoms): 504 to 728 s each on 32 vCPUs (AMD EPYC 9755).", "LAK transmission in our DFT code, 2 runs (97 atoms): 640 to 676 s each on 32 vCPUs (AMD EPYC, AMD EPYC 9755).", "r²SCAN relaxation of a bicrystal and its third vector, in our DFT code, 2 runs (48 atoms): 81 to 83 s each on 16 vCPUs (Intel Xeon, Intel Xeon 6975P-C).", "r²SCAN relaxation between two leads, in our DFT code (65 atoms): 48 s on 32 vCPUs (AMD EPYC)."]}